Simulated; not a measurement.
{"fragment": "H", "formula": "H", "covered_by": "PF3*, 3 in the cell, or 3.0 a nm²", "face": "RhAl(110)", "about": "Part of a network of reactions for the thermal atomic layer deposition of RhAl on itself. The slab was cut from the crystal at rev-vdW-DF2's lattice (a = 2.990 Å), and is 6.4 Å thick, with its lowest 50% of atoms held and Al and Rh outermost. In rev-vdW-DF2 it had the lowest surface energy of 8 endings of 5 low-index faces that aren't polar, each in its smallest cell, at chemical potentials midway between those of the film's equilibria with its two neighbouring solids. In rev-vdW-DF2's tests of this slab with Cl, CO and an adatom, a finer k-mesh than the energies' moved an energy of adsorption by up to 0.04 eV (2.3%), a wider cell (where the site was the same) by 0.009 eV (0.5%), and more held layers by 0.06 eV (3.7%), where the percentages are of those energies' mean size.", "method": "Plane-wave PAW DFT in our DFT code. rev-vdW-DF2 made the structures and vibrations, from starts that learned potentials proposed, and r²SCAN+rVV10, optB88-vdW and RPBE are single points on those structures. optB88-vdW is close kin to rev-vdW-DF2, so their agreement shows little. RPBE has no dispersion, so it binds large fragments too weakly, to the slab and to each other. A star marks what is adsorbed. Energies are electronic, with no zero-point energy unless they say so. PET-MAD ran with D3 dispersion. The slab is Al32Rh32, with its lowest 32 atoms held, in a cell of 1.01 nm² by 22.5 Å, with a dipole correction. Its k-mesh is 2×2 shifted for structures and 3×3 for energies, which are extrapolated from a Gaussian smearing of 0.2 eV. Each energy had a search for lower electronic states. rev-vdW-DF2's also tested for a magnet, and the other methods have spin only where it found one. In a bond or a structure the slab's atoms are marked (s) and the layer's (l), and z is from the slab's highest atom under the layer alone. Atoms count as bonded within 1.22 times the sum of their covalent radii plus 0.1 Å, and hollows of different stacking aren't told apart. Wavenumbers are with the slab held still, so by the reduced mass the stretch of a bond to one of its atoms is too low, by up to about half where that atom is much the lighter. The layer is held still too, so the stretch of a heavy atom's bond to one of its light atoms can be several times too low. The layer's copies are spectators, and whatever the equation names is added to them. Every structure has that same count, which stay whole on the slab but are arranged anew, and its energy is taken against the layer alone, as its own search arranged it, which needn't be the lowest way. What is added can squeeze the spectators into the rest of a small cell, which can cost more than on a wide face at this coverage. Only a metal atom that is added, bare or in a complex, may bond to spectators, and not if one of its ligands is their like. Any other bond to one counts as another species, and so as another step. Whether such a layer would form, or last at a process's temperature, isn't tested here.", "the_layer_alone_in_rev-vdW-DF2": {"copies_by_their_bonds": {"P to 1 Rh": 3}}, "known_errors": ["Against 9 binding energies of H, O and small molecules on Ru, Rh and Ir, derived from measurements, the mean absolute error was 0.33 eV (29% of the mean size) in rev-vdW-DF2, 0.49 (43%) in r²SCAN+rVV10, 0.33 (29%) in optB88-vdW and 0.29 (25%) in RPBE. In rev-vdW-DF2, all of them were too strong. RPBE's error is mostly that of NH₃ and two alkanes, which it binds too weakly or not at all. In rev-vdW-DF2, 7 differences between them of over 0.2 eV (0.61 on average) were 25% off, and 100% had the right sign. So rev-vdW-DF2 missed our pass mark (0.2 eV and 25%, with differences under 50% off and 85% right in sign). Trends between faces are barely tested. No measured case had a halogen, a precursor or a large ligand, or was on Mo or a compound.", "That check is of clean faces. Among spectators only two values were checked, water's binding among O on Ru and CO's barrier to burning among O on Rh (with 0.44 of a layer, against the measured 0.5), and the mean absolute error was 0.18 eV (20% of the mean size) in rev-vdW-DF2, 0.33 (37%) in r²SCAN+rVV10, 0.18 (21%) in optB88-vdW and 0.27 (30%) in RPBE. These are too few for a pass.", "A lower arrangement may exist. A fragment that is no step's reactant has seldom had such a start.", "Of 161 random states and tops on covered faces, a search twice as long from another seed found one lower by over 0.1 eV for 29 (18%), by 1.12 eV at most, and only a higher one for 25. It found one for 1 of the 2 that had none.", "In 14 random cases with no spin in the narrower cells, VASP's r²SCAN+rVV10 gave the saddles' heights over their two ends within 0.008 eV of this program's on average (1.0% of their mean size), and 0.04 eV at worst."], "search": "The learned potential PET-MAD relaxed 72 starts, and then 32 changes to the lowest. Another learned potential relaxed the lowest again. DFT relaxed 5 of the proposed structures.", "reaction": "0.5 H2(g) → H*", "its_energy_eV": {"covered": {"rev-vdW-DF2": -0.47, "r²SCAN+rVV10": -0.59, "optB88-vdW": -0.4, "RPBE": -0.34, "range": "0.25 eV, 56% of their mean size (0.19 eV without RPBE)", "signs": "agree"}, "clean": {"rev-vdW-DF2": -0.49, "r²SCAN+rVV10": -0.6, "optB88-vdW": -0.43, "RPBE": -0.37}}, "rise_from_the_clean_face_eV": {"rev-vdW-DF2": 0.03, "r²SCAN+rVV10": 0.01, "optB88-vdW": 0.03, "RPBE": 0.03, "range": "0.02 eV, of values near zero (0.02 eV without RPBE)", "signs": "too near zero to tell"}, "in_rev-vdW-DF2": {"bonded": "H to 1 Al and 2 Rh", "bonded_on_the_clean_face": "H to 1 Al and 2 Rh", "bonds_to_the_slab_Å": {"H1–Rh(s)": [1.85, 1.88], "H1–Al(s)": [1.99]}, "bader_charge_e": -0.34, "work_function_eV": {"the_layer_alone": 5.28, "with_it": 5.25}, "wavenumbers_cm-1": "535 738 1075", "to_the_nearest_spectators_Å": ["H1–F(l) 3.39", "H1–F(l) 4.07", "H1–P(l) 4.63"], "structure_Å": "H1 0.00 0.00 0.91; Al(s) 1.41 -0.97 -0.10; Rh(s) 0.46 1.42 -0.17; Rh(s) -1.20 -0.92 -0.21; F(l) 1.56 -2.21 2.95; F(l) -3.30 1.22 2.95; P(l) -2.90 -3.37 2.18"}, "run_times": ["a search for a fragment's layers with the learned potential PET-MAD (96 atoms): 1,509 s on 16 vCPUs (AMD EPYC).", "anneals by molecular dynamics, and relaxations with a learned potential, and not DFT (76 atoms): 101 s on one shared H100.", "relaxations with a learned potential, and not DFT, 2 runs (76 to 77 atoms): 2 s each on one shared H100.", "rev-vdW-DF2 relaxation of a slab in our DFT code, 10 runs (76 to 77 atoms): 39 to 131 s each on 16 vCPUs (AMD EPYC, Intel Xeon).", "rev-vdW-DF2 single point on a slab in our DFT code, with a search for lower electronic states, 4 runs (76 to 77 atoms): 15 to 286 s each on 16 vCPUs (AMD EPYC).", "a search for a fragment's poses with the learned potential PET-MAD (65 atoms): 48 s on 16 vCPUs (Intel Xeon).", "a search for a fragment's poses among spectators with the learned potential PET-MAD (77 atoms): 205 s on 16 vCPUs (Intel Xeon).", "r²SCAN+rVV10 single point on a slab in our DFT code, with a search for lower electronic states, 2 runs (76 to 77 atoms): 78 to 115 s each on 16 vCPUs (AMD EPYC).", "optB88-vdW single point on a slab in our DFT code, with a search for lower electronic states, 2 runs (76 to 77 atoms): 31 to 49 s each on 16 vCPUs (AMD EPYC).", "RPBE single point on a slab in our DFT code, with a search for lower electronic states, 2 runs (76 to 77 atoms): 22 to 32 s each on 16 vCPUs (AMD EPYC).", "rev-vdW-DF2 force constants of an adsorbate by finite differences in our DFT code (77 atoms): 61 s on 16 vCPUs (AMD EPYC)."]}